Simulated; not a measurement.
{"formula": "SrTe", "space_group": "Fm-3m", "property": "point defect", "of": {"defect": "O on Te's site"}, "method": {"name": "r²SCAN+rVV10 supercell at one k-point, searched from several starting structures in PBEsol, corrected for its size, and set against HSE06's band edges", "program": "VASP 6.6.1, with our DFT code for the band edges and the permittivity, and pydefect 0.10.1 for the correction", "known_error": "This sort of defect wasn't checked systematically, but donors' levels deeper than 0.1 eV were 0.4 eV from measured ones on average, and anion vacancies' 0.6 eV; formation energies were 0.5 eV off for Schottky and Frenkel pairs, nearly all in halides, and a like calculation of neutral oxygen vacancies was 0.8 eV off."}, "notes": ["Charges from +2 to −2 were calculated, in a supercell of 54 atoms whose images lie 14.1 Å apart. There, at one mean-value k-point, away from Γ, VASP relaxed 18 defect structures with PBEsol, and then, with r²SCAN+rVV10, the best at each charge that the defect held. A relaxation stops, often at its first step in the second functional, once it is predicted to gain under 4 meV more in the first or 8 meV in the second, and that gain is counted. One that runs out of steps may have up to 50 meV left. The size correction (after Kumagai and Oba) uses a static permittivity of 10.2.", "O₂ is taken as no richer than at 1000 K and 1 bar, and all else is at 0 K.", "An electron that might trap itself beside it wasn't sought. Only the nearest neighbours are listed, so longer bonds may be left out. HSE06 often makes so wide a gap too narrow, by a few tenths of an eV or, in the widest, by over 2 eV, so levels may lie further from one edge or both than is given, and one just inside the true gap may be missed. The edges' error also passes into the formation energies of charged states, and of those with a shallow or localised carrier.", "The remaining notes are on the crystal's structure and ground state.", "The gap in r²SCAN+rVV10 is typically 20 to 30% too narrow, by our tests.", "With spin–orbit coupling a gap in r²SCAN+rVV10 is usually too narrow, so it needn't be nearer the real one than the gap without."], "values": {"host_band_gap_eV": 2.45, "stable_charges": [0], "transition_levels": [], "formation_energy_with_fermi_level_at_valence_band_top_eV": {"+2": 2.13, "0": 1.79}, "formation_energy_with_fermi_level_in_mid_gap_eV": 1.79, "growth_for_these_energies": {"favours_the_defect": "most", "chemical_potentials_from_elements_at_0_K_eV": {"O": -2.52, "Te": -0.52}, "in_equilibrium_with": ["solid SrO from the Materials Project"]}}, "structure": {"cell": {"a": 6.666}, "sites": [["Sr", "4a", 0, 0, 0], ["Te", "4b", 0.5, 0.5, 0.5]], "relaxed_in": "r²SCAN+rVV10", "starting_structure": "a calculated one from the Materials Project"}, "ground_state": {"method": "r²SCAN+rVV10", "program": "our DFT code", "energy_above_hull_meV_per_atom": 0, "magnetic_order": "none"}, "notes_on_the_results": {"notes": ["Aligned by the mean electrostatic potential, HSE06's valence-band top lies 0.26 eV below r²SCAN+rVV10's, and its conduction-band bottom 0.13 eV above r²SCAN+rVV10's, whose gap is 2.05 eV with the supercell's settings. These values leave out spin–orbit coupling, which narrows the ground state's gap by 0.27 eV. Unless it is said below, a deep level stays put while those edges move, so its depth changes by that edge's shift.", "The defect is neutral at every Fermi level, with no level in the gap. No positive state was found to be stable in the gap (though the crossing (+2/0) lies only 0.17 eV inside the valence band).", "At a charge of 0, it has 3 Sr at 2.37 Å, where Te had 6 Sr at 3.33 Å (of which 3 Sr are now 4.19 Å away), and lies 1.0 Å off the site.", "At a charge of +2 it or the atoms near it can rearrange, but the best such structure that was found misses being stable by 0.34 eV where it comes nearest: it has 1 Te at 2.02 Å and 2 Sr at 2.41 Å, where Te had 6 Sr at 3.33 Å (of which 4 Sr are now 4.40 to 5.89 Å away), and lies 2.8 Å off the site."]}, "run_times": {"this_property": ["Our DFT code, r²SCAN single point, 2 runs (2 atoms): 5 s (8×8×8 k-mesh) and 6 s (5×5×5 k-mesh) on 4 vCPUs (AMD EPYC).", "Our DFT code, r²SCAN single point with band energies, 4 runs (2 atoms): from 4 s (5×5×5 k-mesh, bands at 6 k-points) to 6 s (5×5×5 k-mesh, bands at 12 k-points) on 4 vCPUs (AMD EPYC), summing to 21 s.", "Our DFT code, HSE06 single point with band energies (2 atoms, 5×5×5 k-mesh, bands at 1 k-point): 5 s on 16 vCPUs (AMD EPYC).", "Our DFT code, r²SCAN DFPT Γ-point phonons, permittivity and Born charges with their ground state (2 atoms, 6×6×6 k-mesh, further k-points of its own for the field's response): 11 s on 4 vCPUs (AMD EPYC).", "pydefect, finite-size charge corrections, 19 runs: 2 to 4 s each on 4 vCPUs, summing to 45 s.", "Its runs, timed or not, include those on the perfect crystal, and any on an element, but not those behind its hull of competing phases."]}}